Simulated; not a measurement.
{"formula": "LiYbAlCl6", "space_group": "P-31c", "property": "effective masses", "method": {"name": "r²SCAN without spin–orbit coupling or phonons, as the bare bands' conductivity masses, averaged over each edge's carriers at 300 K", "program": "The DFT code and BoltzTraP2 26.3.1"}, "notes": ["A carrier's mass is the harmonic mean over directions.", "The distance to the next band is the least at one k-point, among the states within 0.1 eV of the edge.", "Spin–orbit coupling on its heavy atoms can change the masses markedly.", "Values are capped at 50 mₑ. A heavier mass is only rough, and the interpolation's noise can make it far too light.", "r²SCAN puts ytterbium's filled 4f states too high, so the holes here may be theirs where a real crystal's aren't.", "The remaining notes are on the crystal's structure and ground state.", "r²SCAN binds trivalent Yb too weakly, by about 0.6 eV for each Yb atom beyond its usual error, and divalent YbCl₂ by 0.4, in our tests against measurement.", "r²SCAN puts ytterbium's filled 4f states too high, so the real gap may be much wider than r²SCAN's.", "With spin–orbit coupling a gap in r²SCAN is usually too narrow, so it needn't be nearer the real one than the gap without."], "caution": "Some of these results are doubtful; see the notes after them.", "structure": {"cell": {"a": 6.287, "c": 11.758}, "sites": [["Li", "2c", "1/3", "2/3", 0.25], ["Yb", "2b", 0, 0, 0], ["Al", "2d", "2/3", "1/3", 0.25], ["Cl", "12i", 0.0227, 0.3684, 0.6358]], "relaxed_in": "r²SCAN", "starting_structure": "a calculated one from the Open Quantum Materials Database"}, "values": {"electron_mass_mₑ": 1.2, "electron_masses_by_direction_mₑ": {"in the ab plane": 1.3, "along c": 1.1}, "electron_density_of_states_mass_mₑ": 2.9, "effective_density_of_conduction_states_at_300_K_per_cm3": 1.2e+20, "conduction_bottom_at": "M", "distance_to_the_next_conduction_band_eV": 0.17, "hole_mass_mₑ": "over 50", "hole_masses_by_direction_mₑ": {"in the ab plane": "over 50", "along c": "over 50"}, "hole_density_of_states_mass_mₑ": "over 50", "valence_top_at": "Γ", "distance_to_the_next_valence_band_eV": 0.0}, "ground_state": {"method": "r²SCAN", "program": "dft", "energy_above_hull_meV_per_atom": 58, "magnetic_order": "none"}, "notes_on_the_results": {"notes": ["The valence band comes within 0.02 eV of its top at M too.", "Holes, whose edge lies at Γ: 850 mₑ in the ab plane and 460 along c, with a harmonic mean of 670. Their band comes within 0.02 eV of that edge at M, where the gap counts as direct. Their density-of-states mass, with all bands and valleys, is 86 mₑ. At the edge's own wavevector, the next band lies 0.02 eV lower. Among the states within 0.1 eV of the edge, that vertical distance falls to zero.", "HSE06 puts the conduction bottom at Γ, so the electrons' masses may differ from these.", "The gap of these bands, 1.09 eV, is well under HSE06's, 3.39, so their edges may be other states than the real ones, or have other shapes."], "on_the_method": {"known_error": "We have no test on bands as narrow as its holes', whose masses depend strongly on the functional, and whose real carriers often hop as small polarons."}}, "run_times": {"this_property": ["r²SCAN single point with band energies, 6 runs (18 atoms, 32 k-points): from 7 s (bands at 200 k-points) to 41 s (bands at 320 k-points) on 16 vCPUs, summing to 2.1 min.", "BoltzTraP2, band interpolation and Boltzmann transport (18 atoms, 16 bands, 398 irreducible k-points): 22 s on 4 vCPUs (Intel Xeon).", "Together these used 36 vCPU-minutes."]}}